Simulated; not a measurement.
{"formula": "CsSr2Nb3O10", "space_group": "P4/mmm", "property": "large polarons", "method": {"name": "r²SCAN, by Fröhlich's model and Feynman's solution of it, from the band masses, the Born charges and the vibrations at Γ", "program": "dft", "known_error": "In our tests on six simple semiconductors and halides, the electrons' coupling lay within 20% of the value that follows from measurements in five (listed by Devreese, arXiv:cond-mat/0004497) and was half of it in CuCl (whose measured phonon we took from memory), and holes, edges of d or f bands and compounds of Pb, Bi or Po weren't tested."}, "notes": ["Masses are in electron masses, at the polar phonons' energy from each band edge, and α is the Fröhlich coupling. The model leaves out short-range forces, which can trap a carrier whatever its α.", "The remaining notes are on the crystal's structure and ground state.", "The gap in r²SCAN is typically 20 to 30% too narrow, by our tests."], "caution": "Some of these results are doubtful; see the notes after them.", "values": {"electron_frohlich_coupling": null, "electron_polaron_binding_meV": null, "electron_polaron_mass_m_e": null, "hole_frohlich_coupling": null, "hole_polaron_binding_meV": null, "hole_polaron_mass_m_e": null, "mean_longitudinal_polar_phonon_meV": null}, "structure": {"cell": {"a": 3.944, "c": 15.415}, "sites": [["Cs", "1a", 0, 0, 0], ["Sr", "2g", 0, 0, 0.3562], ["Nb", "1d", 0.5, 0.5, 0.5], ["Nb", "2h", 0.5, 0.5, 0.2178], ["O", "2e", 0, 0.5, 0.5], ["O", "2h", 0.5, 0.5, 0.1036], ["O", "2h", 0.5, 0.5, 0.3736], ["O", "4i", 0, 0.5, 0.2443]], "relaxed_in": "r²SCAN", "starting_structure": "a calculated one from the Materials Project"}, "ground_state": {"method": "r²SCAN", "program": "dft", "energy_above_hull_meV_per_atom": 0, "magnetic_order": "none"}, "notes_on_the_results": {"notes": ["A vibration at Γ is too near zero to tell whether the crystal would distort. It lies at 32i cm⁻¹, and its kinetic energy is 77% O and 13% Sr.", "ε∞ is 4.28. What follows is for the undistorted crystal, and leaves out any vibration that stays imaginary with the long wave's own field. By the others, 1/ε∞ − 1/ε₀, as a mean over directions, is 0.242. The longitudinal polar modes that screen most lie between 11 and 98 meV. One mean stands for them only roughly. Of all this, only ε∞ counts as a value.", "Electrons, at Γ: the conductivity mass is 0.49, and α uses ⟨√m⟩² = 0.64. Summed over the polar modes, α is 4.37, and with a mean phonon of 40 meV the length √(ħ/2mω) is 12.2 Å. The polaron is bound by 185 meV, and its mass is 3.4. With the band's anisotropy, the coupling is taken to add to the polaron's mass as α = 6.03 would in a round band. By direction and band, the masses run from about 0.30 to 10 or more, so one mass stands for them only roughly. The polaron's mass is unsure, since at so strong a coupling it rises steeply with any error in α, and the carrier may trap itself. None of these numbers for the electrons counts as a value, since the crystal may distort.", "Holes, at A: the conductivity mass is 2.5, and α uses ⟨√m⟩² = 4.2, over 2 bands. Summed over the polar modes, α is 10.05, and with a mean phonon of 44 meV the length √(ħ/2mω) is 4.5 Å. The polaron is bound by 604 meV, and its mass is 460. The bands' mixing, which is left out, would make the polaron heavier. By direction and band, the masses run from about 0.84 to 29 or more, so one mass stands for them only roughly. The polaron's binding and mass are unsure, since so strongly coupled a carrier may well trap itself and hop, which a large polaron's model doesn't describe. None of these numbers for the holes counts as a value, since the crystal may distort."]}, "run_times": {"this_property": ["r²SCAN DFPT Γ-point phonons, permittivity and Born charges with their ground state (16 atoms, 64 k-points, further k-points of its own for the field's response): 43 s on 16 vCPUs (AMD EPYC).", "r²SCAN single point with band energies, 2 runs (16 atoms, 32 k-points, bands at 49 k-points): 14 s each on 4 vCPUs (AMD EPYC).", "Together these used 13 vCPU-minutes."]}}